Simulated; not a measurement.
{"formula": "Dy2Zn17", "space_group": "P6_3/mmc", "property": "relaxed structure and formation energy", "method": {"name": "r²SCAN", "program": "our DFT code", "known_error": "On compounds of trivalent lanthanides with 4f in the core in our tests, it missed measured volumes by 1.5% and five formation enthalpies by 0.1 eV per atom on average. Its competing phases and elements may have used any of our builds. Put on one zero, their energies agreed within 0.13 meV per atom in nine of ten, but about one magnetic run in fifty ended in another state."}, "notes": ["A learned potential took the relaxation's first steps, and DFT finished it. No distortion of lower symmetry was looked for, except any that an order of spins or orbitals brings, so the crystal may be unstable against one.", "The hull is built from a list of measured and predicted phases of these elements, in the same method. Most of those were relaxed by a learned potential and then loosely by DFT, which in a few left the potential's cell as it was.", "The states at the Fermi level are averaged over about 0.1 eV.", "A label such as Dy1 counts that element's sites, in the structure's order.", "The formation energy is relative to hcp Dy (taken without spin, though weak 5d moments would lower that metal by about 20 meV per atom in r²SCAN with 4f frozen) and hcp Zn.", "Dy is calculated as trivalent, with its 4f electrons held in the core, so their moment and levels are left out. Its PAW file is pslibrary's, regenerated with an added f projector that was set by agreement with VASP.", "Holding 4f in the core leaves false steps in formation energy from one lanthanide to the next. The energy above the hull mostly cancels these steps. A frozen 4f shell overstates the lanthanides' contraction."], "structure": {"cell": {"a": 8.845, "c": 8.627}, "sites": [["Dy", "2b", 0, 0, 0.25], ["Dy", "2c", "1/3", "2/3", 0.25], ["Zn", "4f", "1/3", "2/3", 0.6012], ["Zn", "6g", 0.5, 0, 0], ["Zn", "12j", 0.3684, 0.0392, 0.25], ["Zn", "12k", 0.1621, 0.3242, 0.02]], "relaxed_in": "r²SCAN", "before_relaxation": {"source": "a calculated one from the Materials Project", "space_group": "P6_3/mmc", "cell": {"a": 8.846, "c": 8.657}, "sites": [["Dy", "2b", 0, 0, 0.25], ["Dy", "2c", "1/3", "2/3", 0.25], ["Zn", "4f", "1/3", "2/3", 0.6018], ["Zn", "6g", 0.5, 0, 0], ["Zn", "12j", 0.3684, 0.0396, 0.25], ["Zn", "12k", 0.162, 0.324, 0.0205]]}}, "values": {"formation_energy_eV_per_atom": -0.283, "energy_above_hull_meV_per_atom": 0, "band_gap_eV": 0.0, "states_at_fermi_level_per_eV_per_atom": 0.23, "unenhanced_sommerfeld_coefficient_mJ_per_K2_per_mol_of_atoms": 0.55, "density_g_per_cm3": 8.16, "volume_Å3_per_atom": 15.38, "magnetic_order_without_4f_moments": "none", "dimensions_of_bonding": 3, "is_polar": false, "nearest_neighbours_Å": {"Zn–Zn": 2.51, "Dy–Zn": 3.03}, "neighbours": {"Dy1": "18 Zn (6 at 3.10, 6 at 3.18 and 6 at 3.41 Å)", "Dy2": "20 Zn at 3.03 to 3.34 Å", "Zn1": "13 Zn at 2.57 to 2.92 Å and 1 Dy at 3.03 Å", "Zn2": "10 Zn (4 at 2.56, 4 at 2.59 and 2 at 2.70 Å) and 2 Dy at 3.34 Å [icosahedron]", "Zn3": "10 Zn at 2.56 to 2.92 Å and 2 Dy at 3.10 and 3.15 Å", "Zn4": "9 Zn at 2.51 to 2.82 Å and 3 Dy (1 at 3.18, 1 at 3.29 and 1 at 3.41 Å) [distorted icosahedron]"}, "lowest_mixture_of_other_formulas": [{"formula": "DyZn11", "space_group": "I4_1/amd", "share_of_atoms": 0.737, "formation_energy_eV_per_atom": -0.232, "structure_is_by_analogy": true}, {"formula": "DyZn5", "space_group": "P6/mmm", "share_of_atoms": 0.263, "formation_energy_eV_per_atom": -0.346, "structure_is_from": "the Materials Project"}], "energy_above_that_mixture_meV_per_atom": -22}, "measured": ["Measured at an unlisted temperature: a = 8.956 Å and c = 8.776 Å (Iandelli and Palenzona, Journal of the Less-Common Metals 12, 333, 1967; COD 1524581). The relaxed volume is 4.1% smaller. Only the cell is compared, since that entry's coordinates are uncertain.", "Measured: volume 16.04 Å³/atom (diffraction)."], "notes_on_the_results": {"notes": ["Another structure of this formula, a measured one (COD 1525288) in space group R-3m, lies 2 meV per atom below the crystal, which counts as a tie, and has nearly the same volume.", "The relaxed crystal is itself among the listed phases, one from the Materials Project, and the Materials Project or the COD lists a sample in its space group.", "No lower state came from starting with parallel spins."]}, "run_times": {"relaxation_and_ground_state": ["The learned potential PET-OMat, first guess at the structure, which DFT may not use (38 atoms): 10 s on 4 vCPUs (Intel Xeon).", "Our DFT code, r²SCAN single point, 2 runs (38 atoms): 32 s (4×4×4 k-mesh, light settings) and 84 s (3×3×3 k-mesh, spin-polarised) on 4 vCPUs (Intel Xeon).", "Our DFT code, r²SCAN single point, 3 runs (38 atoms): from 11 s to 30 s (both of those: 4×4×4 k-mesh, spin-polarised, light settings) on 16 vCPUs, summing to 70 s.", "Our DFT code, r²SCAN relaxation (38 atoms, 5×5×5 k-mesh, 5 steps): 44 s on 16 vCPUs (Intel Xeon).", "Our DFT code, r²SCAN single point with band energies (38 atoms, 5×5×5 k-mesh, bands at 58 k-points): 31 s on 16 vCPUs (Intel Xeon).", "Together these used 47 vCPU-minutes."]}}